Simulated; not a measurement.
{"formula": "Gd2CuO4", "space_group": "I4/mmm", "property": "the electronic and static permittivities, Born charges and optical vibrations at Γ", "method": {"name": "the dielectric response, starting from the crystal as relaxed in r²SCAN+U (U = 3 eV on Cu)", "program": "our DFT code", "run_in": "r²SCAN+U, with PBEsol+U's ε∞", "as_run": ["Our DFT code calculated the vibrations at Γ and the Born charges in r²SCAN+U, from the forces and the Berry phases with atoms moved, for the relaxed crystal, in its magnetic order and averaged over that order's domains. Perturbation theory here doesn't take that functional with spin, so the electronic permittivity is PBEsol+U's, on the same structure. HSE06 gave no electronic permittivity. The electrons did not reach self-consistency. So PBEsol stood in, with a U of 7 eV on Cu. In our tests PBEsol+U's value was 8 to 34% above HSE06's in seven magnets, so it doesn't compare well with another crystal's in HSE06."], "by_quantity": ["birefringence: PBEsol+U, on the structure from r²SCAN+U, of the electrons alone, at long wavelengths; in size", "electronic permittivity: PBEsol+U, on the structure from r²SCAN+U", "refractive index: PBEsol+U, on the structure from r²SCAN+U, of the electrons alone, at long wavelengths"], "in_general": "Perturbation theory gives the electronic permittivity and, except in most magnets, the Born charges. Where it can't take the ground state's functional, another stands in. Harmonic vibrations give the ions' part. Against measurements, r²SCAN's electronic permittivity was typically 5% off (HSE06's 2%), at worst 31% high or 66% low, and the top frequency 3%. Across 120 crystals, r²SCAN's static permittivity was typically 4% off below 20, and 21% above. Our DFT code gives the electrons' response and force constants. A repeat uses VASP. Our own scripts take slopes where runs give only forces or Berry phases, impose symmetry and sum rules, find the modes, and apply Gonze and Lee's formulas."}, "structure": {"cell": {"a": 3.887, "c": 11.839}, "sites": [["Gd", "4e", 0, 0, 0.3501], ["Cu", "2a", 0, 0, 0], ["O", "4c", 0, 0.5, 0], ["O", "4d", 0, 0.5, 0.25]], "relaxed_in": "r²SCAN+U (U = 3 eV on Cu)", "starting_structure": "a calculated one from the Materials Project"}, "values": {"electronic_permittivity": "6.93 (in PBEsol+U, on the structure from r²SCAN+U)", "static_permittivity": 20.5, "refractive_index": "2.632 (in PBEsol+U, on the structure from r²SCAN+U)", "birefringence": "0.654 (in PBEsol+U, on the structure from r²SCAN+U)", "lowest_optical_vibration_at_Γ_in_cm⁻¹": "113 (in r²SCAN+U)", "highest_vibration_at_Γ_without_the_longitudinal_shift_in_cm⁻¹": "563 (in r²SCAN+U)", "highest_vibration_at_Γ_with_the_longitudinal_shift_in_cm⁻¹": 617}, "notes_on_the_results": {"notes": ["Our DFT code calculated the vibrations at Γ and the Born charges in r²SCAN+U, from the forces and the Berry phases with atoms moved, for the relaxed crystal, in its magnetic order and averaged over that order's domains. Perturbation theory here doesn't take that functional with spin, so the electronic permittivity is PBEsol+U's, on the same structure. HSE06 gave no electronic permittivity. The electrons did not reach self-consistency. So PBEsol stood in, with a U of 7 eV on Cu. In our tests PBEsol+U's value was 8 to 34% above HSE06's in seven magnets, so it doesn't compare well with another crystal's in HSE06.", "Electronic permittivity ε∞, with the ions held: 8.02 in the plane of a and b and 4.75 along c, with a mean of 6.93. Well below the gap and above the vibrations, the mean gives a refractive index of 2.632, and the birefringence is 0.654, with the lower index for a field along c.", "Born charges in e, as means over directions: Gd +3.95, Cu +1.99 (principal values +0.66, +2.66 and +2.66), O1 −2.34 (principal values −3.03, −2.12 and −1.88), O2 −2.60 (principal values −2.79, −2.79 and −2.24).", "Static permittivity, with the ions free and the cell held: 23.2 in the plane of a and b and 15.2 along c, with a mean of 20.5. Of the 13.6 that the ions add to the mean, 4.74 comes from the vibration at 287 cm⁻¹ (kinetic energy 80% O and 19% Cu), 3.56 from that at 113 cm⁻¹ (49% Cu, 31% O and 20% Gd) and 2.86 from that at 257 cm⁻¹ (84% O). The polar vibrations' mean frequency, weighted by what each adds and taken over inverse squares, is 180 cm⁻¹.", "Optical vibrations at Γ, without the longitudinal shift, in cm⁻¹: 113* (×2), 118 (×2), 134*, 218, 257*, 265, 287* (×2), 347, 348* (×2), 512 (×2), 518*, 563* (×2). Those marked * are infrared-active. The lowest one's kinetic energy is 49% Cu, 31% O and 20% Gd, and the highest one's 87% O and 13% Cu. With the field that a long polar wave brings, the highest frequency in any direction is 617 cm⁻¹.", "For comparison, the crystal was relaxed again and calculated wholly in PBEsol, with a U of 7 eV on Cu. Its volume there is 1.8% smaller. That gives a mean electronic permittivity of 6.94 and a static one of 21.8, with the lowest vibration at 110 cm⁻¹."]}, "run_times": {"this_calculation": ["Our DFT code, r²SCAN+U finite-difference Γ-point phonons with their ground state (14 atoms, 128 k-points, spin-polarised): 8.0 min on 16 vCPUs (AMD EPYC).", "Our DFT code, r²SCAN+U single point with Berry-phase polarisation, 10 runs (14 atoms, 7×7×7 k-mesh, spin-polarised): 60 s to 4.6 min each on 16 vCPUs, summing to 28 min.", "Our DFT code, HSE06 single point, with its SCF unconverged, 2 runs (14 atoms, 48 k-points, spin-polarised): 63 s to 2.0 min each on 16 vCPUs (AMD EPYC).", "Our DFT code, PBEsol+U single point, 9 runs (14 atoms, spin-polarised): from 8 s (36 k-points, light settings) to 76 s (256 k-points) on 4 vCPUs, summing to 5.0 min.", "Our DFT code, PBEsol+U search for the lowest filling of the orbitals, 3 runs (14 atoms, 3×3×3 k-mesh, spin-polarised, light settings): 6 to 22 s each on 4 vCPUs, summing to 45 s.", "Our DFT code, PBEsol+U single point with band energies, 2 runs (14 atoms, 200 k-points, bands at 134 k-points, spin-polarised): 14 to 24 s each on 16 vCPUs (AMD EPYC).", "Our DFT code, PBEsol+U single point with band energies, 4 runs (14 atoms, 200 k-points, spin-polarised): from 29 s to 75 s (both of those: bands at 8 k-points) on 4 vCPUs, summing to 3.1 min.", "Our DFT code, PBEsol+U DFPT permittivity and Born charges with their ground state (14 atoms, 200 k-points, 800-point k-mesh for the field's response in a reduced basis, spin-polarised): 5.2 min on 16 vCPUs (AMD EPYC).", "Our DFT code, PBEsol+U relaxation (14 atoms, 120 k-points, spin-polarised, 7 steps): 57 s on 16 vCPUs (AMD EPYC).", "Our DFT code, PBEsol+U DFPT Γ-point phonons, permittivity and Born charges with their ground state (14 atoms, 200 k-points, 800-point k-mesh for the field's response in a reduced basis, spin-polarised): 16 min on 16 vCPUs (AMD EPYC).", "Together these used 17 vCPU-hours."]}}